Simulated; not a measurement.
{"formula": "Ca3MnO4", "space_group": "C2/m", "property": "electric field gradients and quadrupole couplings", "method": {"name": "r²SCAN+U (U = 1.7 eV on Mn)", "program": "dft", "known_error": "In our tests on 74 crystals, none a known magnet or with a U, 83 quadrupole couplings lay typically 10% from the measured ones, but small ones can be far off, and in four salts with nearly degenerate d orbitals Fe's Mössbauer splittings were mostly 1.6 to 3 times too large."}, "notes": ["The gradients are for atoms at rest. Vzz is the tensor's principal value of largest size. A coupling is the size of eQVzz/h, for the isotope's tabulated quadrupole moment Q (Stone, IAEA, INDC(NDS)-0833, 2021). A site's number counts its element's sites in the structure's order.", "The gradients are those of the magnetic state, whose order, uneven filling of the orbitals or slight distortion can give a site a gradient or an asymmetry that the structure's symmetry forbids. Where it makes a site's atoms differ, the largest is given. An NQR line leaves out the hyperfine field of that order, which would split it.", "The remaining notes are on the crystal's structure and ground state.", "In our tests on oxides of divalent Mn or Ni, the gap in r²SCAN with a U was mostly too narrow, by up to 1.8 eV.", "r²SCAN+U can choose the wrong magnetic order, or give one to a crystal that really has none."], "structure": {"cell": {"a": 11.007, "b": 3.331, "c": 5.77, "beta": 99.89}, "sites": [["Ca", "2a", 0, 0, 0], ["Ca", "4i", 0.2489, 0, 0.7458], ["Mn", "2d", 0, 0.5, 0.5], ["O", "4i", 0.1198, 0, 0.3805], ["O", "4i", 0.3754, 0, 0.131]], "relaxed_in": "r²SCAN+U (U = 1.7 eV on Mn)", "starting_structure": "a calculated one from the Materials Project"}, "values": {"sites": {"Ca1": {"Vzz_1e21_V_per_m2": -0.93, "asymmetry": 0.72, "isotope": "43Ca", "quadrupole_coupling_size_MHz": 0.922, "highest_NQR_line_MHz": 0.187}, "Ca2": {"Vzz_1e21_V_per_m2": -0.48, "asymmetry": 0.22, "isotope": "43Ca", "quadrupole_coupling_size_MHz": 0.472, "highest_NQR_line_MHz": 0.101}, "Mn": {"Vzz_1e21_V_per_m2": -0.82, "asymmetry": 0.17, "Vzz_axis": "along b", "isotope": "55Mn", "quadrupole_coupling_size_MHz": 6.58, "highest_NQR_line_MHz": 1.96}, "O1": {"Vzz_1e21_V_per_m2": -2.67, "asymmetry": 0.34, "isotope": "17O", "quadrupole_coupling_size_MHz": 1.65, "highest_NQR_line_MHz": 0.485}, "O2": {"Vzz_1e21_V_per_m2": 2.65, "asymmetry": 0.12, "isotope": "17O", "quadrupole_coupling_size_MHz": 1.64, "highest_NQR_line_MHz": 0.492}}}, "ground_state": {"method": "r²SCAN+U", "program": "dft", "energy_above_hull_meV_per_atom": 20, "magnetic_order": "antiferromagnetic"}, "notes_on_the_results": {"notes": ["By Löwdin's projections, Mn's d orbitals hold 5.23 electrons, and dxy + dx²−y² − (dxz + dyz)/2 − dz² is 0.00, with z along the axis of Vzz. These counts move charge from anions to cations, so they compare only between sites with like neighbours, and to about 0.03 electron. A positive imbalance makes Vzz more positive, but uneven p orbitals, which aren't counted, often outweigh it."]}, "run_times": {"this_property": ["r²SCAN+U single point with electric field gradients (16 atoms, 240 k-points, spin-polarised): 37 s on 16 vCPUs (AMD EPYC).", "r²SCAN+U single point (16 atoms, 240 k-points, spin-polarised): 51 s on 16 vCPUs (AMD EPYC).", "Together these used 23 vCPU-minutes."]}}